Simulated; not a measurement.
{"formula": "LaWMoSi2C", "space_group": "Pmmm", "property": "orbital make-up of the electronic states", "method": {"name": "r²SCAN, with Löwdin's projections of the states", "program": "our DFT code", "known_error": "In our tests on 61 crystals, our DFT code and VASP agreed within 0.05 eV on a centre and 1 point on a share nine times in ten, but another choice of orbitals often changes a share by 10 to 60% of itself, and typically moves a centre by 0.1 eV, or by 0.3 for an early metal's d and 0.7 for a metal's p."}, "notes": ["Our DFT code projects the states on free atoms' orbitals, made orthogonal by Löwdin's method, and our own script averages over energy, so counts and shares are approximate.", "A shell's centre is the mean energy of the middle 80% of its filled states, over all its element's atoms, and its marks are the means around their 10% and 90% points. Its count includes its share of the bonds, so a formally empty shell has one too.", "Densities of states are of both spins, and are converged to about 5%, except beside narrow peaks and in dips. Those at the Fermi level are averaged over about 0.1 eV, so beside a steep edge they take in its tail.", "The rest of the states lies in shells that aren't named, such as most elements' outer s, or in no orbital, as between the atoms. Most metals' empty p shells aren't projected on, so their neighbours' counts and shares take in part of that weight.", "The d shell of La is wide enough to take in part of the neighbours' states, so its weight in the filled states and at the Fermi level can be too high.", "The f shell of La is empty in the free atom, so its count is mixed in from other states, and its weight in the filled states and at the Fermi level depends much on the projection.", "These states are calculated without spin–orbit coupling, which would split W 5d."], "structure": {"cell": {"a": 4.225, "b": 4.24, "c": 5.487}, "sites": [["La", "1a", 0, 0, 0], ["W", "1d", 0.5, 0, 0.5], ["Mo", "1g", 0, 0.5, 0.5], ["Si", "2t", 0.5, 0.5, 0.2244], ["C", "1c", 0, 0, 0.5]], "relaxed_in": "r²SCAN", "starting_structure": "a calculated one from the Open Quantum Materials Database"}, "values": {"filled_shells": {"La 5d": {"electrons_per_atom": 2.2, "centre_eV": -3.4, "lower_mark_eV": null, "upper_mark_eV": -0.7}, "La 4f": {"electrons_per_atom": 0.2, "centre_eV": -1.73, "lower_mark_eV": -5.4, "upper_mark_eV": -0.2}, "W 5d": {"electrons_per_atom": 5.0, "centre_eV": -3.21, "lower_mark_eV": -7.5, "upper_mark_eV": -0.7}, "Mo 4d": {"electrons_per_atom": 5.3, "centre_eV": -3.07, "lower_mark_eV": -7.3, "upper_mark_eV": -0.7}, "Si 3p": {"electrons_per_atom": 2.8, "centre_eV": -3.58, "lower_mark_eV": -7.4, "upper_mark_eV": -1.4}, "C 2p": {"electrons_per_atom": 3.2, "centre_eV": -4.39, "lower_mark_eV": -6.5, "upper_mark_eV": -2.0}}, "states_at_the_fermi_level_per_eV_per_atom": 0.4, "mean_states_per_eV_per_atom_in_ranges_from_the_fermi_level": {"−1.5 to 0 eV": 0.5, "−0.3 to 0 eV": 0.41, "0 to 0.3 eV": 0.41, "0 to 1.5 eV": 0.54}, "shares_at_the_fermi_level_percent": {"Mo 4d": 30, "W 5d": 27, "Si 3p": 15, "La 5d": 11, "C 2p": 7, "La 4f": 5, "the rest": 5}, "states_at_the_fermi_level_per_eV_per_atom_of_its_element": {"La 5d": 0.28, "La 4f": 0.11, "W 5d": 0.64, "Mo 4d": 0.72, "Si 3p": 0.18, "C 2p": 0.16}}, "ground_state": {"method": "r²SCAN", "program": "our DFT code", "energy_above_hull_meV_per_atom": 8, "magnetic_order": "none"}, "notes_on_the_results": {"notes": ["Part of La 5d lies far down, among the s bands, which pull its lower mark down to −9.1 eV, so that isn't given as a value.", "Energies are from the Fermi level, and states are counted down to −12 eV, or −17 for La 5d, W 5d, Mo 4d, Si 3p and C 2p. A shell may have gaps between its marks, so its centre is a mean and needn't be a level. Weight in a distant band can pull a mark far out, and the centre too.", "Within 1.5 eV of the Fermi level the density of states, per eV and atom and averaged over about 0.1 eV, is highest (0.94) at +0.70 eV. It stays above half of that from +0.43 to +1.18 eV. Within 1.5 eV of the Fermi level it is lowest (0.34) at −0.75 eV."]}, "run_times": {"this_property": ["Our DFT code, r²SCAN single point with density of states (6 atoms, 567 k-points, 3,072-point k-mesh for the density of states): 16 s on 16 vCPUs (AMD EPYC)."]}}